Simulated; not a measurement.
{"formula": "Y6AgSe5", "space_group": "C2/m", "property": "electric field gradients and quadrupole couplings", "method": {"name": "r²SCAN", "program": "dft", "known_error": "In our tests on 74 crystals, 83 quadrupole couplings of various elements lay typically 10% from the measured ones, and within 25% four times in five, though small ones can be far off."}, "caution": "Some of these results are doubtful; see the notes after them.", "values": {"sites": null}, "structure": {"cell": {"a": 7.105, "b": 12.316, "c": 7.096, "beta": 109.56}, "sites": [["Ag", "2a", 0, 0, 0], ["Y", "4i", 0.248, 0, 0.7511], ["Y", "8j", 0.253, 0.3342, 0.7538], ["Se", "2d", 0, 0.5, 0.5], ["Se", "4g", 0, 0.3347, 0], ["Se", "4h", 0, 0.1703, 0.5]], "relaxed_in": "r²SCAN", "starting_structure": "a calculated one from the Alexandria database"}, "ground_state": {"method": "r²SCAN", "program": "dft", "energy_above_hull_meV_per_atom": 0, "magnetic_order": "none"}, "notes_on_the_results": {"notes": ["The gradients are for atoms at rest. Vzz is the tensor's principal value of largest size, in 10²¹ V/m², and η its asymmetry. A site's number counts its element's sites in the structure's order. None is given as a value, since a gradient at Ag didn't settle.", "The gradient at Ag didn't settle, since its Vzz of about +1.10 changes by 0.44 on a coarser mesh of k-points.", "Vzz at other sites: Y1 −4.04, Y2 −4.23, Se1 −3.23 (with η = 0.86, so of unsure sign), Se2 +1.50, Se3 −1.92.", "At another element's site that isn't called unsure, a coarser mesh of k-points may change the gradient by up to a quarter, or by 0.04 × 10²¹ V/m² where it is small."]}, "run_times": {"this_property": ["r²SCAN single point with electric field gradients, 2 runs (12 atoms): 13 s (288 k-points) and 29 s (9×9×9 k-mesh) on 16 vCPUs (AMD EPYC)."]}}